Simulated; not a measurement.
{"formula": "TbTc2", "space_group": "P6_3/mmc", "property": "phonon-limited electrical resistivity", "method": {"name": "An attempt at harmonic phonons and their coupling to the electrons by linear response in r²SCAN, without spin–orbit coupling", "program": "our DFT code", "known_error": "In our tests, several metals that have been made had an imaginary phonon in PBEsol, and of the 48 that didn't, three had one in r²SCAN."}, "notes": ["The remaining notes are on the crystal's structure and ground state.", "Tb is calculated as trivalent, with its 4f electrons held in the core, so their moment and levels are left out. Its PAW file is pslibrary's, regenerated with an added f projector that was set by agreement with VASP."], "values": {"resistivity_300K_microohm_cm": null}, "structure": {"cell": {"a": 5.362, "c": 8.831}, "sites": [["Tb", "4f", "1/3", "2/3", 0.0625], ["Tc", "2a", 0, 0, 0], ["Tc", "6h", 0.829, 0.658, 0.25]], "relaxed_in": "r²SCAN", "starting_structure": "a calculated one from the Materials Project"}, "ground_state": {"method": "r²SCAN", "program": "our DFT code", "energy_above_hull_meV_per_atom": 0, "magnetic_order_without_4f_moments": "none"}, "notes_on_the_results": {"notes": ["No value is given. In r²SCAN it has an imaginary harmonic phonon, of 9.9i meV at q = (0.33, 0.33, 0) in the reciprocal axes of the cell that is given. The crystal may distort, or be held by its atoms' own motion, or the functional may be wrong. Over the two modes of that frequency, Tc has 99% of the atoms' mean square displacement. That displacement is 99% in the plane of a and b. Of the mean square motion between Tc and its nearest neighbours (Tc), 42% is along the bonds and the rest across them."]}, "run_times": {"this_property": ["Our DFT code, r²SCAN single point, 2 runs (12 atoms): 11 s (75 k-points) and 26 s (486 k-points) on 4 vCPUs (Intel Xeon).", "Our DFT code, r²SCAN relaxation, 2 runs (12 atoms, 5 steps): 13 s (245 k-points) and 15 s (486 k-points) on 16 vCPUs (Intel Xeon).", "Our DFT code, r²SCAN DFPT electron–phonon coupling with its ground state, Boltzmann resistivity and Eliashberg equations, stopped early after an imaginary phonon (12 atoms, 144 k-points, 18-point q-mesh): 3.6 min on 60 vCPUs (Intel Xeon).", "Together these used 3.8 vCPU-hours."]}}